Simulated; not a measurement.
{"formula": "TaAs", "space_group": "I4_1md", "property": "dilute substitutional solute", "of": {"solute": "Al"}, "method": {"name": "r²SCAN supercell, relaxed in a fixed cell and corrected for its strain", "program": "our DFT code", "known_error": "In pure non-magnetic metals, plain r²SCAN missed 22 measured heats of solution by 0.13 eV on average and up to 0.5, 32 changes of volume by 0.6 Å³ and up to 3.8, with transition metals' the worst, and 18 bindings with a vacancy by 0.07 eV and up to 0.2, and all three heats at saturation were 0.3 to 0.7 eV too high; no compound was checked."}, "notes": ["One atom of Al took the place of one of As or Ta in a supercell of 48 atoms that repeats every 9.7 Å, and the atoms were relaxed in the fixed cell. Each of two unlike sites was calculated.", "No site between the atoms was calculated. Each relaxation kept its starting symmetry, so a lower form with less would have been missed. Zero-point motion and the entropy of vibrations are left out.", "The values leave out spin–orbit coupling."], "caution": "Some of these results are doubtful; see the notes after them.", "values": {"replaces": "As", "heat_of_solution_from_its_element_eV": 1.53, "chemical_potential_of_the_replaced_atom_for_that_heat_from_its_element_eV": -0.99, "heat_of_solution_at_saturation_eV": 1.93, "change_of_volume_Å3_per_solute_atom": 2.1}, "structure": {"cell": {"a": 3.442, "c": 11.713}, "sites": [["Ta", "4a", 0, 0, 0], ["As", "4a", 0, 0, 0.4174]], "relaxed_in": "r²SCAN", "starting_structure": "a calculated one from the Materials Project"}, "ground_state": {"method": "r²SCAN", "program": "our DFT code", "energy_above_hull_meV_per_atom": 0, "magnetic_order": "none"}, "notes_on_the_results": {"notes": ["Its heat of solution on As is 1.53 eV, counted from fcc Al (space group Fm-3m). That is for the growth of the host that favours the solute most, with a chemical potential, counted from the element at 0 K, of −0.99 eV for As, in equilibrium with solid Ta₅As₄ from the Materials Project. It would be 1.56 eV on Ta, in the growth that favours each. At saturation the heat on As is 1.93 eV, with chemical potentials, counted from the elements at 0 K, of −0.40 eV for Al and −0.99 eV for As, in equilibrium with solid Ta₅As₄ from the Materials Project and solid TaAl₃ from the Materials Project. The higher that is, the less dissolves.", "Relaxing moves the nearest atoms: 6 Ta by 0.04 Å outwards on average. By the cell's stress and the host's bulk modulus, each atom of Al would swell the crystal by 2.1 Å³, or 12% of a mean atom's volume. No moment was put on the solute.", "Only the neutral solute was calculated. The host's bands only touch or overlap slightly, so the real crystal may have a gap, and a charged solute may then cost less.", "The remaining notes are on the crystal's structure and ground state.", "Only estimates put some other structures of this formula higher, so one may still be lower. They rest partly on a stored DFT result in VASP's r²SCAN, shifted by a fit to the scale of our DFT code's r²SCAN, and partly on a structure that a learned potential relaxed, and DFT didn't.", "The ground state's bands, in r²SCAN, touch or overlap only slightly, and that functional can close a real gap."]}, "run_times": {"this_property": ["Choice of a supercell: 2 s on 16 vCPUs (Intel Xeon).", "Our DFT code, r²SCAN single point, 7 runs: from 14 s (4 atoms, 2,304 k-points) to 2.5 min (48 atoms, 192 k-points) on 16 vCPUs (AMD EPYC), summing to 8.1 min.", "Our DFT code, r²SCAN relaxation in a fixed cell, 4 runs (48 atoms, 3×3×3 k-mesh): from 48 s (4 steps) to 82 s (5 steps) on 16 vCPUs, summing to 4.2 min.", "Together these used 3.3 vCPU-hours.", "Its runs, timed or not, include those on the perfect crystal, but not any shared ones behind its elements' energies and its competing phases."]}}